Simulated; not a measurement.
{"formula": "Y2CoRu", "space_group": "Fm-3m", "property": "magnetic ordering temperature, exchange couplings and magnons", "method": {"name": "r²SCAN linear response, with a classical Monte Carlo", "program": "The DFT code and UppASD 6.0.2"}, "notes": ["The spins are turned slightly, with all the electrons free to relax, and the energy is mapped on E = −Σ J e·e over pairs of unit vectors, so a positive J favours parallel spins.", "The model leaves out anisotropy, which can hold a collinear order against a small gain.", "The Curie–Weiss temperature is much rougher than an ordering temperature, and can have the wrong sign where couplings compete.", "A coupling's neighbours are the number of such pairs that an atom of its first site has, on average.", "The remaining notes are on the crystal's structure and ground state.", "r²SCAN puts the magnetic metals Cr, Fe and Co too low in energy beside many of their compounds, so one that has been made can seem unstable, most of all where that element is among its competing phases.", "r²SCAN can give a metal moments that are too large, or that the real one lacks, and can choose the wrong order."], "caution": "Some of these results are doubtful; see the notes after them.", "values": {"neel_temperature_K": null, "mean_field_temperature_K": null, "curie_weiss_temperature_K": -382, "model_keeps_the_order": false, "magnon_bandwidth_meV": null, "mean_spins_with_what_they_induce_μB": {"Co": 1.02}, "chief_couplings": [{"pair": "Co–Co", "distance_Å": 4.81, "neighbours": 6, "spins": "parallel", "J_meV": -1.9}, {"pair": "Co–Co", "distance_Å": 4.81, "neighbours": 6, "spins": "opposed", "J_meV": 0.6}, {"pair": "Co–Co", "distance_Å": 6.8, "neighbours": 6, "spins": "opposed", "J_meV": -12.4}, {"pair": "Co–Co", "distance_Å": 8.33, "neighbours": 6, "spins": "parallel", "J_meV": -1.5}, {"pair": "Co–Co", "distance_Å": 8.33, "neighbours": 12, "spins": "opposed", "J_meV": -0.8}, {"pair": "Co–Co", "distance_Å": 8.33, "neighbours": 6, "spins": "parallel", "J_meV": -0.1}, {"pair": "Co–Co", "distance_Å": 9.62, "neighbours": 6, "spins": "parallel", "J_meV": -1.1}, {"pair": "Co–Co", "distance_Å": 9.62, "neighbours": 6, "spins": "parallel", "J_meV": -0.5}, {"pair": "Co–Co", "distance_Å": 10.76, "neighbours": 24, "spins": "half opposed", "J_meV": 0.5}, {"pair": "Co–Co", "distance_Å": 13.61, "neighbours": 6, "spins": "parallel", "J_meV": -2.8}, {"pair": "Co–Co", "distance_Å": 14.43, "neighbours": 36, "spins": "half opposed", "J_meV": {"from": -0.2, "to": 1.3}}]}, "structure": {"cell": {"a": 6.804}, "sites": [["Y", "8c", 0.25, 0.25, 0.25], ["Co", "4a", 0, 0, 0], ["Ru", "4b", 0.5, 0.5, 0.5]], "relaxed_in": "r²SCAN", "starting_structure": "a calculated one from the Alexandria database"}, "ground_state": {"method": "r²SCAN", "program": "dft", "energy_above_hull_meV_per_atom": 69, "magnetic_order": "antiferromagnetic"}, "notes_on_the_results": {"notes": ["In this calculation it is a metal.", "All of one atom's couplings add up to: Co +39.1 meV. In such a sum each counts as positive where it favours this order. The model fades them out between 12 and 24 Å, and each sum is of the faded ones, though the chief couplings are given whole. Pairs that the crystal's symmetry relates have different couplings in this order, which no Heisenberg model on a rigid lattice would give. The couplings are therefore averaged, and then add up to: Co +31.9 meV. In the model, parallel spins lie 65 meV per spin above this order, with the structure held.", "Cooled in UppASD, the model ends in a spiral or canted state, 9.0 meV per spin below this order. That gain is 36.0% of the cooled state's energy. In that state the Co–Co pairs at 6.80 Å that are opposed in this order have a mean cosine of −0.62, and the Co–Co pairs at 13.61 Å that are parallel in this order have a mean cosine of −0.17. That is for the averaged couplings. With those that were calculated, a small turn lowers this order's energy markedly, so a canted state or another order may lie lower.", "In a classical Monte Carlo (UppASD) the cooled state orders at 85 K, against 186 K in mean field. Since that state isn't the collinear order that was calculated, neither of its temperatures is given as a value. Couplings from small turns may not hold so far from the calculated order, so they suggest only that turning some spins would lower it. Moments this small change their size as they turn, which the model leaves out, so the temperatures may be wrong by a factor of two or more.", "The response is on a k-mesh of 500 points, with a smearing of 0.1 eV.", "A metal's distant couplings converge slowly. In our test on 142 metals of up to 16 atoms, by the force theorem, a k-mesh 1.5 times as fine, with the couplings faded out by 36 Å, changed the mean-field temperature by a median 1%. It changed those stiffnesses and magnon speeds that we would give as values by a median 3%, and one in ten by over 14%, and it reversed the order's stability against small turns in 9 of the metals."]}, "run_times": {"this_property": ["r²SCAN single point (8 atoms, 108 k-points, spin-polarised, light settings): 10 s on 4 vCPUs (Intel Xeon).", "r²SCAN single point with exchange couplings (8 atoms, 500 k-points, spin-polarised): 9.5 min on 8 vCPUs (Intel Xeon).", "UppASD, classical Heisenberg Monte Carlo temperature scan with the model's ground state (2 spins and 682 couplings per cell, supercells of some thousands of spins): 7.3 min on 2 vCPUs (AMD EPYC).", "Together these used 91 vCPU-minutes."]}}